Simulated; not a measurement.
{"material": "amorphous SiO₂/largely crystalline HfO₂ with an oxide layer of 75% Po and 25% La", "family": "dipole layers between amorphous silica and largely crystalline hafnia", "design": {"dopant": "La", "codopant": "Po", "share": 75}, "added_cations_1e14_per_cm2": {"La": 1.81, "Po": 5.44}, "method": "Learned potentials made this structure. NEP89 quenched the two films, and PET-MAD relaxed them, and then, with every mass set to 25 u, melted the middle of the stack at 5000 K, held it at 3200 K for 4.5 ps, cooled it to 1400 K in 9 ps and then to 100 K, and relaxed it. r²SCAN at 500 eV (PAW, Γ point, dipole correction) then relaxed it for up to 12 steps, towards 0.12 eV/Å. Atoms tagged 0 stayed where the potentials put them, and those tagged 2 moved as one body. The undoped stacks' and crystalline oxides' values were calculated beforehand in the DFT code, with the same PAW files. A threshold shift is the vacuum step of a blank, which is the same stack with a layer of HfO₂, less this stack's.", "check_against_measurements": "This method missed its check: for six elements, differences between mean shifts were 0.32 V off, where 0.25 was allowed and predicting no change gives 0.44. That supports a large change's direction, and not its size. The other quantities are unchecked. No measured shift was compared for Po.", "limits": "There is no silicon channel, gate metal or fixed charge, and the layer was put at the interface by hand. The potentials have no explicit long-range electrostatics. PET-MAD's energies favour large dipoles more than r²SCAN's do, so it probably exaggerates differences between layers. The slab's free faces can set its gap. The melt's height is fixed by an assumed volume for each oxide, which the added thickness mostly repeats.", "note": "This is one small glass. Its step scatters from glass to glass by 0.6 to 1.2 V, depending on the layer, so only the mean of many is a prediction. A state's shares are as the DFT code divides it among the atoms, and another division would give other shares.", "zero_of_the_shifts": "The blank only adds HfO₂ to HfO₂, which should shift nothing, yet its vacuum step lies 0.26 ± 0.05 V from that of the stack with no layer, for an unknown cause. So the zero of these shifts is unsure by about that much, and those from the blank were mostly more negative than the measured ones.", "threshold_shift_of_all_cells_V": {"mean": -0.697, "standard_error": 0.066, "cells": 127, "mean_from_the_stack_with_no_layer": -0.438}, "r2SCAN": {"vacuum_step_hafnia_less_silica_eV": -0.65, "slab_gap_eV": 3.029, "highest_filled_state_shares": {"O": 0.95, "Si": 0.0, "Hf": 0.04, "Po": 0.0, "La": 0.0}, "lowest_empty_state_shares": {"O": 0.48, "Si": 0.05, "Hf": 0.01, "Po": 0.46, "La": 0.0}, "threshold_shift_V": -0.616, "largest_force_left_eV_per_angstrom": 0.08, "dopants": {"La": {"effective_coordination_number": 6.81, "oxygen_bond_angstrom": 2.496, "share_of_its_oxygens_on_Si": 0.17, "share_of_its_oxygens_on_Hf": 0.67}, "Po": {"effective_coordination_number": 3.98, "oxygen_bond_angstrom": 2.106, "share_of_its_oxygens_on_Si": 0.75, "share_of_its_oxygens_on_Hf": 0.17}}, "Si_O_Si_bridges": 38, "oxygens_on_one_Si": 20, "O_O_bonds": 0}, "structure_from_the_learned_potentials": {"cell_angstrom": [10.5, 10.5, 30.0], "elements": "O O Si O O O O O O Si Si O Si Si Si O O O Si O O O Si O O O Si Si O O Si O O O Si O Si O O Si O O O O O Si O Si O Si Si O O Si Si Si O O O O O Si O O O O Si Si O O O O Hf O O Hf Hf O O Hf O O O Hf O O O O O O O O O Hf O O O Hf Hf O O Hf O Hf O O Hf O Hf O Hf O O O Hf O Hf Hf O O O O O Hf Hf O Hf Hf Hf Hf O O O O O O Hf O O O O Hf O O O O Po O Po La O O O O O O O O Po La Po Po O Po O O O", "tags": "01111011100000101111101111100001011011100010001001100011011011101101010121122121111122211211222211222111122221212111122222112112111111221122222211111111111111111111111", "positions_angstrom": [[4.499, 5.243, 8.236], [2.184, 2.667, 9.695], [8.016, 3.985, 12.297], [7.826, 7.404, 18.4], [3.381, 7.62, 12.445], [5.368, 9.921, 8.066], [7.944, 5.245, 11.258], [5.939, 0.816, 10.081], [10.396, 5.898, 10.539], [0.792, 3.009, 8.887], [7.914, 2.068, 6.612], [8.447, 5.785, 8.746], [2.76, 0.124, 5.872], [0.438, 2.083, 6.102], [8.837, 6.209, 10.258], [2.792, 8.955, 5.459], [9.631, 9.236, 12.296], [8.553, 7.851, 10.401], [10.178, 5.475, 13.852], [9.41, 9.51, 17.068], [3.384, 7.342, 18.593], [0.823, 3.657, 5.717], [4.895, 7.717, 11.913], [3.926, 1.429, 11.389], [3.568, 4.535, 14.341], [9.109, 0.174, 10.252], [3.242, 2.865, 10.882], [3.788, 9.513, 8.26], [1.086, 4.467, 8.168], [6.609, 2.054, 5.607], [2.963, 7.455, 6.29], [5.046, 6.742, 10.554], [4.731, 3.863, 5.982], [1.339, 3.032, 14.474], [4.142, 5.573, 9.812], [4.02, 1.155, 5.454], [2.197, 4.078, 13.592], [9.62, 6.869, 13.305], [6.001, 7.213, 13.008], [8.201, 5.135, 7.289], [9.337, 1.757, 5.859], [6.716, 5.608, 6.72], [0.55, 8.714, 10.134], [8.079, 3.522, 7.317], [2.84, 0.066, 7.491], [6.01, 0.874, 8.482], [4.286, 4.075, 10.512], [5.057, 2.26, 6.14], [9.622, 5.495, 6.519], [9.435, 1.628, 10.997], [4.658, 0.075, 10.803], [3.342, 8.028, 7.767], [1.396, 0.926, 5.412], [5.08, 5.308, 6.707], [0.326, 10.3, 17.115], [10.209, 10.413, 13.287], [7.493, 1.018, 7.803], [10.344, 1.222, 12.301], [6.624, 3.98, 13.192], [1.676, 6.366, 6.306], [2.584, 6.084, 9.975], [4.608, 1.629, 16.952], [10.114, 2.681, 9.943], [4.261, 6.503, 5.909], [3.584, 9.794, 9.848], [1.094, 9.888, 13.901], [0.707, 5.04, 6.656], [9.565, 9.134, 10.672], [0.707, 1.94, 7.684], [2.51, 3.314, 12.229], [5.08, 1.998, 7.753], [8.184, 2.532, 11.559], [9.068, 4.693, 23.049], [5.57, 10.249, 20.954], [0.333, 1.121, 16.276], [3.816, 2.106, 24.155], [7.316, 2.107, 24.157], [0.254, 5.02, 19.068], [5.566, 6.056, 24.53], [2.109, 8.817, 19.253], [2.045, 10.176, 20.902], [5.564, 7.405, 20.185], [9.02, 4.964, 20.926], [8.99, 3.679, 19.287], [0.312, 8.83, 22.773], [9.069, 3.251, 24.579], [3.816, 8.829, 22.77], [2.193, 2.176, 20.411], [3.711, 10.04, 18.886], [3.82, 6.107, 22.571], [3.944, 8.179, 15.992], [0.2, 2.54, 18.845], [7.311, 8.828, 22.772], [9.061, 9.942, 23.056], [7.314, 6.109, 22.571], [9.062, 0.807, 24.529], [5.47, 2.229, 20.739], [1.896, 3.786, 19.203], [5.564, 9.945, 23.059], [7.321, 3.579, 22.763], [2.065, 3.248, 24.572], [0.328, 1.147, 20.447], [7.406, 10.068, 18.953], [9.08, 8.92, 19.143], [5.205, 3.007, 16.175], [0.317, 6.11, 22.57], [5.569, 4.695, 23.048], [5.565, 0.81, 24.535], [0.313, 7.352, 24.159], [8.979, 7.51, 20.688], [3.815, 7.353, 24.159], [3.814, 4.734, 18.969], [9.06, 8.497, 24.584], [5.521, 4.953, 20.953], [5.594, 3.621, 19.363], [5.692, 6.039, 17.078], [7.272, 6.409, 20.484], [0.315, 2.106, 24.153], [2.064, 6.053, 24.526], [3.819, 3.577, 22.761], [2.065, 0.807, 24.526], [0.312, 0.858, 22.57], [8.724, 4.201, 17.269], [7.273, 0.961, 20.42], [7.311, 7.353, 24.16], [4.242, 2.164, 18.454], [3.896, 0.865, 20.402], [2.064, 9.94, 23.054], [7.635, 5.881, 17.083], [3.818, 6.302, 20.378], [7.768, 6.435, 15.187], [9.058, 2.164, 20.715], [2.055, 4.969, 20.895], [9.197, 10.174, 20.836], [3.822, 0.858, 22.572], [2.064, 8.496, 24.582], [0.286, 6.416, 20.492], [7.263, 2.446, 18.957], [7.312, 0.859, 22.573], [0.317, 3.578, 22.759], [5.562, 8.5, 24.588], [2.068, 4.692, 23.048], [9.065, 6.055, 24.528], [5.567, 3.253, 24.574], [0.007, 5.359, 15.428], [9.261, 4.221, 13.326], [2.896, 9.711, 15.13], [8.979, 10.481, 14.332], [7.765, 7.934, 13.882], [5.513, 8.669, 18.014], [1.216, 5.346, 13.174], [5.221, 9.372, 11.74], [0.342, 7.802, 18.955], [7.192, 4.969, 19.069], [0.488, 10.366, 18.791], [3.387, 1.116, 15.999], [2.001, 3.983, 17.128], [5.712, 0.463, 17.005], [1.433, 7.12, 11.322], [3.59, 5.818, 16.502], [7.717, 0.418, 15.959], [5.242, 2.754, 14.071], [6.977, 9.062, 15.687], [0.26, 3.362, 16.202], [1.643, 9.354, 16.771], [6.558, 1.237, 14.356], [2.123, 7.484, 20.786]]}, "structure_after_r2SCAN": {"cell_angstrom": [10.5, 10.5, 30.0], "elements": "O O Si O O O O O O Si Si O Si Si Si O O O Si O O O Si O O O Si Si O O Si O O O Si O Si O O Si O O O O O Si O Si O Si Si O O Si Si Si O O O O O Si O O O O Si Si O O O O Hf O O Hf Hf O O Hf O O O Hf O O O O O O O O O Hf O O O Hf Hf O O Hf O Hf O O Hf O Hf O Hf O O O Hf O Hf Hf O O O O O Hf Hf O Hf Hf Hf Hf O O O O O O Hf O O O O Hf O O O O Po O Po La O O O O O O O O Po La Po Po O Po O O O", "tags": "01111011100000101111101111100001011011100010001001100011011011101101010121122121111122211211222211222111122221212111122222112112111111221122222211111111111111111111111", "positions_angstrom": [[4.499, 5.243, 8.236], [2.173, 2.646, 9.685], [7.935, 4.106, 12.271], [7.592, 7.488, 18.242], [3.279, 7.711, 12.356], [5.368, 9.921, 8.066], [7.864, 5.389, 11.261], [5.929, 0.833, 10.078], [10.333, 5.964, 10.524], [0.792, 3.009, 8.887], [7.914, 2.068, 6.612], [8.447, 5.785, 8.746], [2.76, 0.124, 5.872], [0.438, 2.083, 6.102], [8.782, 6.297, 10.236], [2.792, 8.955, 5.459], [9.642, 9.309, 12.179], [8.505, 7.94, 10.321], [10.126, 5.608, 13.756], [9.19, 9.53, 16.882], [3.179, 7.432, 18.444], [0.823, 3.657, 5.717], [4.813, 7.752, 11.888], [3.918, 1.457, 11.381], [3.422, 4.627, 14.28], [9.048, 0.272, 10.193], [3.221, 2.882, 10.866], [3.788, 9.513, 8.26], [1.086, 4.467, 8.168], [6.609, 2.054, 5.607], [2.963, 7.455, 6.29], [4.98, 6.779, 10.529], [4.731, 3.863, 5.982], [1.178, 3.12, 14.369], [4.097, 5.597, 9.794], [4.02, 1.155, 5.454], [2.08, 4.14, 13.518], [9.58, 6.994, 13.196], [5.904, 7.242, 12.983], [8.201, 5.135, 7.289], [9.337, 1.757, 5.859], [6.716, 5.608, 6.72], [0.502, 8.767, 10.018], [8.079, 3.522, 7.317], [2.84, 0.066, 7.491], [6.01, 0.874, 8.482], [4.251, 4.106, 10.514], [5.057, 2.26, 6.14], [9.622, 5.495, 6.519], [9.335, 1.731, 10.95], [4.644, 0.1, 10.799], [3.342, 8.028, 7.767], [1.396, 0.926, 5.412], [5.08, 5.308, 6.707], [0.057, 10.404, 16.951], [10.07, 10.501, 13.215], [7.493, 1.018, 7.803], [10.192, 1.344, 12.282], [6.57, 4.071, 13.197], [1.676, 6.366, 6.306], [2.537, 6.094, 9.945], [4.432, 1.732, 16.782], [10.083, 2.752, 9.918], [4.261, 6.503, 5.909], [3.572, 9.817, 9.842], [0.95, 10.058, 13.882], [0.707, 5.04, 6.656], [9.537, 9.224, 10.566], [0.707, 1.94, 7.684], [2.482, 3.32, 12.207], [5.08, 1.998, 7.753], [8.094, 2.674, 11.483], [8.854, 4.764, 22.881], [5.365, 10.316, 20.76], [-0.116, 1.261, 16.169], [3.602, 2.177, 23.987], [7.102, 2.178, 23.989], [0.059, 5.112, 18.896], [5.351, 6.126, 24.362], [1.888, 8.909, 19.088], [1.815, 10.255, 20.724], [5.357, 7.479, 20.037], [8.802, 5.041, 20.748], [8.786, 3.748, 19.129], [0.098, 8.9, 22.605], [8.855, 3.322, 24.411], [3.602, 8.9, 22.602], [2.001, 2.247, 20.245], [3.487, 10.137, 18.714], [3.606, 6.178, 22.403], [3.693, 8.295, 15.88], [0.01, 2.636, 18.702], [7.096, 8.899, 22.604], [8.847, 10.012, 22.888], [7.1, 6.18, 22.403], [8.848, 0.878, 24.361], [5.263, 2.304, 20.572], [1.706, 3.867, 19.071], [5.35, 10.016, 22.892], [7.107, 3.65, 22.595], [1.851, 3.319, 24.405], [0.116, 1.225, 20.29], [7.222, 10.183, 18.738], [8.862, 8.993, 18.985], [5.121, 3.072, 16.014], [0.102, 6.18, 22.402], [5.355, 4.766, 22.88], [5.351, 0.881, 24.368], [0.099, 7.423, 23.992], [8.764, 7.591, 20.524], [3.601, 7.424, 23.991], [3.619, 4.83, 18.819], [8.846, 8.568, 24.416], [5.329, 5.028, 20.784], [5.39, 3.698, 19.206], [5.5, 6.126, 16.866], [7.065, 6.476, 20.332], [0.1, 2.177, 23.985], [1.85, 6.124, 24.358], [3.604, 3.648, 22.593], [1.85, 0.877, 24.358], [0.098, 0.929, 22.402], [8.563, 4.273, 17.084], [7.065, 1.035, 20.25], [7.097, 7.424, 23.992], [4.061, 2.26, 18.275], [3.69, 0.939, 20.249], [1.85, 10.011, 22.886], [7.43, 5.954, 16.948], [3.612, 6.39, 20.234], [7.746, 6.555, 15.088], [8.844, 2.246, 20.548], [1.847, 5.054, 20.735], [8.974, 10.253, 20.667], [3.608, 0.929, 22.404], [1.85, 8.567, 24.414], [0.078, 6.501, 20.33], [7.059, 2.522, 18.782], [7.098, 0.93, 22.405], [0.102, 3.649, 22.591], [5.347, 8.571, 24.42], [1.854, 4.763, 22.88], [8.851, 6.126, 24.36], [5.353, 3.324, 24.406], [0.016, 5.514, 15.32], [9.179, 4.34, 13.302], [2.741, 9.858, 15.022], [8.771, 10.467, 14.18], [7.666, 8.018, 13.772], [5.293, 8.745, 17.892], [1.135, 5.412, 13.019], [5.197, 9.397, 11.732], [0.128, 7.891, 18.792], [6.987, 5.043, 18.886], [0.223, 10.459, 18.621], [3.194, 1.274, 15.825], [1.829, 4.037, 17.012], [5.485, 0.513, 16.795], [1.365, 7.177, 11.23], [3.349, 5.95, 16.389], [7.497, 0.448, 15.809], [5.137, 2.854, 13.944], [6.755, 9.126, 15.459], [0.09, 3.502, 16.086], [1.441, 9.562, 16.625], [6.385, 1.301, 14.193], [1.91, 7.572, 20.619]]}, "run_times": ["melt and quench of 2 cells with the learned potential PET-MAD, 64 runs (167 atoms): 2,121 to 5,614 s each on 4 vCPUs (AMD EPYC, Intel Xeon).", "r²SCAN relaxation, 128 runs (167 atoms): 525 to 2,650 s each on 16 vCPUs (AMD EPYC, Intel Xeon).", "HSE06 single point, 4 runs (167 atoms): 605 to 1,013 s each on 16 vCPUs (AMD EPYC)."]}